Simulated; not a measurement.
{"formula": "Mg3AuIn", "space_group": "C2/m", "property": "plasma frequency and Fermi velocity", "method": {"name": "r²SCAN", "program": "The DFT code and BoltzTraP2 26.3.1", "known_error": "In our tests on 28 metals, its plasma frequencies missed the measured ones by 13% in the median and were mostly too high, most of all in the magnets Fe and FeSn, at 1.7 and 2.6 times the measured."}, "notes": ["BoltzTraP2 interpolated the bands from 2100 irreducible k-points. The sums over the Fermi surface are at 300 K, without spin–orbit coupling. The plasma frequency is Drude's, unscreened. All electrons are taken to have one mean free path λ, which isn't calculated. Correlations that make electrons heavier are left out."], "structure": {"cell": {"a": 10.504, "b": 4.634, "c": 8.848, "beta": 89.75}, "sites": [["Mg", "4i", 0.0972, 0, 0.1479], ["Mg", "4i", 0.1259, 0, 0.5967], ["Mg", "4i", 0.3947, 0, 0.1351], ["Au", "4i", 0.2349, 0, 0.8824], ["In", "4i", 0.408, 0, 0.6272]], "relaxed_in": "r²SCAN", "starting_structure": "a calculated one from the Alexandria database"}, "values": {"plasma_frequency_eV": 5.98, "rms_fermi_velocity_1e5_m_per_s": 9.95, "resistivity_times_mean_free_path_1e-16_ohm_m2": 14.5, "lowest_plasma_frequency_eV": 4.98, "highest_plasma_frequency_eV": 7.03, "resistivity_times_mean_free_path_along_best_axis_1e-16_ohm_m2": 11.1, "resistivity_times_mean_free_path_along_worst_axis_1e-16_ohm_m2": 20.2}, "ground_state": {"method": "r²SCAN", "program": "dft", "energy_above_hull_meV_per_atom": 64, "magnetic_order": "none"}, "notes_on_the_results": {"notes": ["The plasma frequency is 7.03 eV at 15° from [10−1], 5.76 along b and 4.98 at 5° from [101], with a root mean square of 5.98. On their own k-mesh, these sums have 0.30 states per eV and atom at the Fermi level.", "The resistivity times λ is 11.1 × 10⁻¹⁶ Ω m² at 14° from [10−1], 14.9 along b and 20.2 at 4° from [101], with a harmonic mean of 14.5."]}, "run_times": {"this_property": ["r²SCAN single point with band energies, 8 runs (10 atoms, 240 k-points): from 16 s (bands at 105 k-points) to 50 s (bands at 320 k-points) on 16 vCPUs (Intel Xeon), summing to 3.4 min.", "BoltzTraP2, band interpolation and Boltzmann transport, 4 runs (10 atoms, 7 bands): from 12 s (105 irreducible k-points) to 24 s (2,100 irreducible k-points) on 4 vCPUs (AMD EPYC), summing to 63 s.", "Together these used 59 vCPU-minutes."]}}